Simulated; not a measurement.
{"formula": "CaB6", "space_group": "Pm-3m", "property": "the elastic constants, and the bulk, shear and Young's moduli", "method": {"name": "small strains, starting from the crystal as relaxed in r²SCAN", "program": "our DFT code", "run_in": "r²SCAN", "as_run": ["Our DFT code strained the relaxed crystal, in r²SCAN."], "in_general": "The cell is strained slightly along each independent direction, its atoms are relaxed, and the elastic constants are read from the stresses, in the ground state's own method and magnetic order. The moduli are Hill's means for a dense polycrystal at 0 K. They say how a perfect crystal gives at first, and nothing of when it yields or breaks. Our DFT code, VASP or ABINIT gives the forces and stresses, and our own scripts fit the constants to them. Outside our DFT code they also relax the atoms, and they correct VASP's stress for its cutoff."}, "notes": ["Our DFT code strained the relaxed crystal, in r²SCAN."], "caution": "Some of these results are doubtful; see the notes after them.", "structure": {"cell": {"a": 4.137}, "sites": [["Ca", "1a", 0, 0, 0], ["B", "6f", 0.2019, 0.5, 0.5]], "relaxed_in": "r²SCAN", "starting_structure": "a measured one from the Crystallography Open Database"}, "values": {"bulk_modulus_in_GPa": 155, "shear_modulus_in_GPa": 92, "Young's_modulus_in_GPa": 231}, "notes_on_the_results": {"notes": ["Elastic constants in GPa (atoms relaxed under strains of about 2%): C₁₁ = 454, C₁₂ = 6.0, C₄₄ = 46.1.", "A polycrystal, by Hill's mean: bulk modulus 155 GPa, shear modulus 92.3 GPa, Young's modulus 231 GPa, Poisson's ratio 0.25. The crystal is so anisotropic that the mean is only a rough guide, since Reuss's and Voigt's bounds put the shear modulus between 67.5 and 117 GPa."]}, "run_times": {"this_calculation": ["Our DFT code, r²SCAN relaxation in a fixed cell for the elastic constants, 2 runs (7 atoms, 16×16×16 k-mesh, 5 steps): 16 to 29 s each on 16 vCPUs (AMD EPYC)."]}}